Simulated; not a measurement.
{"material": "amorphous Sb₂₂As₁₈Se₆₀", "nominal_atomic_percent": {"As": 18.0, "Sb": 22.0, "Se": 60.0}, "how_its_cells_were_made": "A learned potential (a NEP) cooled 6 melts of about 100 atoms (starting temperature 1200 K) at 0.7 K/ps, under 0.3 GPa, and another, PET-MAD, annealed them. VASP, in r²SCAN+rVV10 without spin, then relaxed each glass's atoms and volume at 0 K. The melts were cooled under a load, which was chosen to bring six trial glasses near their measured densities. So fast a quench leaves more disorder than a real glass has, and the composition may really crystallise or unmix.", "cells": 6, "density": {"method": "The volume that VASP's r²SCAN+rVV10 gave after the learned potential's quench.", "known_error": "It was about 4% under the measured density in 32 chalcogenide glasses and films.", "g_per_cm3": 4.89}, "thermal_conductivity": {"method": "Calculated by the harmonic theory of Allen and Feldman, in r²SCAN+rVV10 without spin, by our plane-wave PAW DFT code. That relaxed each cell's atoms again at its volume, to 0.003 eV/Å, and found its force constants by perturbation theory, at 300 eV and Γ. They were interpolated to 4×4×4 wavevectors, with the long-ranged forces of the Born charges. Those forces are left out in cells 1, 3, 4, 5 and 6, where the filled and empty levels at that k-point, which may be a defect's, lie within 0.5 eV, and the levels there are smeared by 0.05 eV. A mode's diffusivity sums its couplings to the others by the heat flux, and we gave that sum's delta function a Gaussian's standard deviation of 0.35 to 0.36 meV, which is four spacings of the lower half of the modes. The modes have Bose–Einstein statistics, and the structure is frozen at every temperature. Anharmonicity, the long free paths of sound waves, any electrons' heat and a film's interfaces are left out.", "known_error": "It usually reads low, and it failed its check on changes. For about 35 chalcogenide glasses and films at room temperature, it gave a median of about 0.75 of the measured value, and 0.6 to 1.15 for eight in ten. Most bulk selenides read about 0.7, as did Ge₂Sb₂Te₅, the best-measured film, while one laboratory's films and two Te-rich glasses mostly read high. It followed the changes among bulk Ge–Ga–Se glasses, but among like tellurides it did worse than assuming none. Other temperatures are unchecked, and many such glasses soften or crystallise below 600 K.", "numerical_tests": "In tests on about ten chalcogenide cells, another k-point moved the value at 300 K by up to 4%, and the recommended 500 eV by about 1% at most. Leaving out the Born charges' forces lowered it by 2 to 6%. VASP's force constants, with our own sum, gave 7% more in one cell. Twice the atoms moved GeSe₂'s by −1 ± 3%.", "cautions": ["Some of these results are doubtful; see the notes after them."], "at_300_k_w_per_m_k": 0.159, "its_standard_error_over_the_cells": 0.003, "by_cell_at_300_k_w_per_m_k": {"1": 0.15, "2": 0.152, "3": 0.173, "4": 0.162, "5": 0.159, "6": 0.159}, "thermal_diffusivity_at_300_k_mm2_per_s": 0.119, "by_temperature_w_per_m_k": {"100 K": 0.144, "150 K": 0.153, "200 K": 0.156, "250 K": 0.158, "300 K": 0.159, "400 K": 0.16, "500 K": 0.16, "600 K": 0.161}, "notes_on_the_results": {"cautions": ["In cells 1, 3, 4 and 6, some interpolated modes away from Γ are imaginary, and are left out."]}}, "minimum_thermal_conductivity": {"method": "Cahill and Pohl's formula, for comparison, with the speeds of sound from Voigt's averages of VASP's r²SCAN+rVV10 elastic constants. For those a learned potential proposed how the ions follow a strain.", "known_error": "It reads high. For about 35 chalcogenides, the value at 300 K was a median 1.3 times the measured one, and 1.1 to 2.1 for eight in ten. Such cells' Young's moduli average about 14% under the measured ones, so the speeds are probably a little low.", "longitudinal_and_transverse_speeds_km_per_s": [2.21, 1.14], "at_300_k_w_per_m_k": 0.26, "at_high_temperature_w_per_m_k": 0.26}, "thermodynamics": {"method": "Our harmonic sums over the same r²SCAN+rVV10 modes of our DFT code, at constant volume.", "known_error": "They weren't checked against measurements. They leave out anharmonicity, expansion, the glass transition and the configurational entropy.", "heat_capacity_j_per_g_k": {"100 K": 0.211, "150 K": 0.245, "200 K": 0.261, "250 K": 0.269, "300 K": 0.273, "400 K": 0.278, "500 K": 0.28, "600 K": 0.282}, "vibrational_entropy_at_300_k_j_per_k_and_mole_of_atoms": 43.8, "zero_point_energy_mev_per_atom": 23.4}, "vibrations": {"method": "Our sums over the same harmonic r²SCAN+rVV10 modes and Allen–Feldman diffusivities of our DFT code, with the cells pooled. A participation ratio is 1 where all atoms share a mode's energy equally.", "known_error": "They weren't checked against measurements. In four cells of various glasses, VASP's wavenumbers agreed within about 5 cm⁻¹ (root mean square). So small a cell describes the lowest band poorly, and overstates a localised mode's participation ratio.", "columns": ["per cent of the modes", "their mean diffusivity in mm²/s", "per cent of the conductivity at 300 K", "their mean participation ratio at Γ", "per cent of the infrared intensity at Γ, by the Born charges of cell 2"], "by_wavenumber_per_cm": {"0 to 20": [2.9, 0.508, 12.8, 0.41, 0.8], "20 to 40": [9.6, 0.285, 23.8, 0.49, 1.3], "40 to 60": [12.0, 0.199, 20.7, 0.47, 2.4], "60 to 80": [11.7, 0.15, 15.2, 0.47, 3.0], "80 to 100": [10.9, 0.108, 10.2, 0.42, 5.6], "100 to 120": [8.2, 0.071, 5.0, 0.33, 6.0], "120 to 140": [5.1, 0.039, 1.7, 0.18, 6.2], "140 to 160": [3.3, 0.033, 0.9, 0.1, 7.1], "160 to 180": [4.6, 0.04, 1.5, 0.13, 23.0], "180 to 200": [7.6, 0.049, 3.0, 0.21, 14.8], "200 to 220": [8.3, 0.038, 2.6, 0.21, 11.7], "220 to 240": [7.6, 0.029, 1.8, 0.16, 10.7], "240 to 260": [5.4, 0.014, 0.6, 0.09, 5.9], "260 to 280": [2.6, 0.008, 0.2, 0.07, 1.5], "280 to 300": [0.2, 0.001, 0.0, 0.03, 0.0]}}, "run_times": ["r²SCAN+rVV10 relaxation, perturbation theory and Allen–Feldman sums in our DFT code, 5 runs (100 atoms): 799 to 1,136 s each on 16 vCPUs (AMD EPYC).", "r²SCAN+rVV10 relaxation, perturbation theory with a field and Allen–Feldman sums in our DFT code (100 atoms): 1,338 s on 16 vCPUs (AMD EPYC)."]}